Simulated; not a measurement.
{"formula": "Zr2V2Ru", "space_group": "I4/mmm", "property": "Mössbauer parameters", "of": {"nucleus": "99Ru"}, "method": {"name": "r²SCAN", "program": "dft", "known_error": "In our tests its isomer shifts missed 11 measured ones by 0.06 mm/s on average, of a range of 1.9."}, "notes": ["The parameters are for atoms at rest. Velocities are for the γ ray of 89.4 keV. The coupling is eQVzz, for the excited level's tabulated quadrupole moment Q of +231 mb (Stone, IAEA, INDC(NDS)-0833, 2021).", "The hyperfine field rests on the calculated magnetic order, leaves out its orbital and dipolar parts, which can be as large, and isn't given as a value. In our tests on two oxides, with parallel spins, it was 0.9 and 2.9 times the measured one.", "The isomer shift is against Ru metal, from the density at the nucleus by a straight line that is fitted to the measured shifts of 11 sites. Four of those are complex ions, which we calculated in salts of our own choice. We haven't compared this nucleus's calculated couplings with measured ones.", "The gradients are those of the magnetic state, whose order, uneven filling of the orbitals or slight distortion can give a site a gradient or an asymmetry that the structure's symmetry forbids.", "The remaining notes are on the crystal's structure and ground state.", "A non-collinear magnetic order, of which none was calculated, may be lower.", "r²SCAN can give a metal moments that are too large, or that the real one lacks, and can choose the wrong order.", "r²SCAN's large moments on V made several metals' volumes over 5% too large in our tests."], "caution": "The crystal's structure or ground state is in some doubt; see the notes after the results.", "structure": {"cell": {"a": 3.253, "c": 16.305}, "sites": [["Zr", "4e", 0, 0, 0.4003], ["V", "4e", 0, 0, 0.2099], ["Ru", "2a", 0, 0, 0]], "relaxed_in": "r²SCAN", "starting_structure": "a guess, made by putting other elements into a known structure and scaling its cell"}, "values": {"sites": {"Ru": {"isomer_shift_mm_per_s": -0.02, "quadrupole_coupling_mm_per_s": -0.24, "Vzz_1e21_V_per_m2": -3.07, "asymmetry": 0.08, "Vzz_axis": "along c", "contact_hyperfine_field_T": null}}}, "ground_state": {"method": "r²SCAN", "program": "dft", "energy_above_hull_meV_per_atom": 66, "magnetic_order": "antiferromagnetic"}, "notes_on_the_results": {"notes": ["At Ru the calculation gives a contact hyperfine field of zero.", "By Löwdin's projections, Ru's d orbitals hold 7.44 electrons, and dxy + dx²−y² − (dxz + dyz)/2 − dz² is 0.00, with z along the axis of Vzz. These counts move charge from anions to cations, so they compare only between sites with like neighbours, and to about 0.03 electron. A positive imbalance makes Vzz more positive, but uneven p orbitals, which aren't counted, often outweigh it.", "The remaining notes are on the crystal's structure and ground state.", "In its magnetic order, a distortion strains the crystal by up to 0.4% and shifts atoms by up to 0.03 Å, which is averaged out in the structure that is given."]}, "run_times": {"this_property": ["r²SCAN single point with electric field gradients, 2 runs (20 atoms, spin-polarised): 32 s (270 k-points) and 96 s (600 k-points) on 16 vCPUs (AMD EPYC).", "r²SCAN single point (20 atoms, 288 k-points, spin-polarised): 65 s on 16 vCPUs (AMD EPYC).", "Together these used 51 vCPU-minutes."]}}